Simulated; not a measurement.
{"formula": "Si7C", "space_group": "P-43m", "property": "Seebeck coefficient against doping and temperature", "of": {"carriers": "holes"}, "method": {"name": "Boltzmann equation at a constant relaxation time, on HSE06's bands with spin–orbit coupling, as our own script fitted them to its levels and r²SCAN's", "program": "The DFT code and BoltzTraP2 26.3.1", "known_error": "In our tests on five undoped semimetals at 300 K, it had the wrong sign in two, and missed the measured coefficients by 8 to 79 μV/K, while it gave another, Fe₂VAl, a false gap of about 1 eV. In later tests with the DFT code on ScAs and WSi₂, whose bands overlap by over 1 eV, it had the right signs, and missed their small coefficients by up to 7 μV/K. Our only test on a doped crystal whose bands overlap by over 0.1 eV in r²SCAN was Cu₃SbSe₄, which is really a semiconductor, and there it missed measured coefficients by up to 370 μV/K."}, "notes": ["BoltzTraP2 interpolated the bands from 137 k-points that symmetry leaves distinct, and misses further points near the edges by about 1 meV.", "Each mass is that of one parabolic band with as many holes and the same conductivity or Seebeck coefficient. Those are of the holes alone, and count the undoped crystal's own among them.", "While one sign of carrier conducts, the coefficient depends on how the relaxation time changes with energy, and not on its length. The second set of values has scattering in proportion to the density of states, which in doped crystals missed measurements by more, nearly always falling short, and sometimes had the wrong sign.", "Doping only moves the Fermi level in the static crystal's bands, which is crude at 10²¹ per cm³. Phonon drag and polarons are left out, and whether the crystal can be so doped or so heated isn't calculated."], "caution": "Some of these results are doubtful; see the notes after them.", "structure": {"cell": {"a": 5.172}, "sites": [["Si", "3c", 0, 0.5, 0.5], ["Si", "4e", 0.2249, 0.2249, 0.2249], ["C", "1a", 0, 0, 0]], "relaxed_in": "r²SCAN", "starting_structure": "an ordered model of a disordered alloy, made by putting other elements into a structure from the Materials Project or the Crystallography Open Database and relaxing it with the learned potential PET-OMat"}, "values": {"net_doping_per_cm3": [1e+18, 1e+19, 1e+20, 1e+21], "seebeck_coefficient_microvolt_per_K": {"300 K": [444, 284, 129, 40], "600 K": [63, 309, 211, 79], "900 K": [41, 147, 256, 114]}, "seebeck_coefficient_with_scattering_by_density_of_states_microvolt_per_K": {"300 K": [241, 192, 78, 21], "600 K": [-198, -22, 135, 41], "900 K": [-148, -137, 106, 59]}, "conductivity_over_relaxation_time_1e18_per_ohm_m_s": {"300 K": [0.079, 0.75, 7.4, 68], "600 K": [0.52, 0.87, 7.3, 68], "900 K": [1.8, 1.9, 7.3, 67]}, "undoped_seebeck_coefficient_microvolt_per_K": {"300 K": -45, "600 K": 8, "900 K": 29}, "undoped_seebeck_coefficient_with_scattering_by_density_of_states_microvolt_per_K": {"300 K": -330, "600 K": -202, "900 K": -148}, "undoped_conductivity_over_relaxation_time_1e18_per_ohm_m_s": {"300 K": 0.026, "600 K": 0.53, "900 K": 1.9}, "undoped_carriers_of_each_sign_per_cm3": {"300 K": 1.3e+17, "600 K": 2.8e+18, "900 K": 1.1e+19}, "fermi_level_below_the_valence_band_top_eV": {"300 K": [-0.07, 0.0, 0.09, 0.32], "600 K": [-0.14, -0.08, 0.05, 0.31], "900 K": [-0.18, -0.15, 0.0, 0.29]}, "conductivity_mass_in_electron_masses": {"300 K": [0.37, 0.38, 0.38, 0.41], "600 K": [0.39, 0.39, 0.39, 0.42], "900 K": [0.4, 0.4, 0.4, 0.42]}, "seebeck_mass_in_electron_masses": {"300 K": [0.86, 0.9, 1.1, 1.3], "600 K": [1.1, 1.1, 1.1, 1.4], "900 K": [1.2, 1.2, 1.2, 1.4]}, "highest_power_factor_over_relaxation_time_1e10_W_per_m_K2_s": {"300 K": 13, "600 K": 42, "900 K": 87}, "doping_at_that_power_factor_per_cm3": {"300 K": 2e+20, "600 K": 7e+20, "900 K": 1e+21}, "seebeck_coefficient_at_that_power_factor_microvolt_per_K": {"300 K": 98, "600 K": 93, "900 K": 114}, "with_a_coefficient_of_at_least_100_microvolt_per_K": {"highest_power_factor_over_relaxation_time_1e10_W_per_m_K2_s": {"300 K": 13, "600 K": 42}, "doping_at_that_power_factor_per_cm3": {"300 K": 2e+20, "600 K": 6e+20}, "seebeck_coefficient_at_that_power_factor_microvolt_per_K": {"300 K": 100, "600 K": 102}}, "gap_of_these_bands_eV": 0.2}, "ground_state": {"method": "r²SCAN", "program": "dft", "energy_above_hull_meV_per_atom": 261, "magnetic_order": "none"}, "notes_on_the_results": {"notes": ["The bands are r²SCAN's, corrected by a fit to HSE06's own levels at 56 k-points. Near the edges the fit misses a point that is left out of it by about 2 meV, on average.", "The bands have a gap of 0.20 eV, against an overlap of 0.26 eV in r²SCAN with spin–orbit coupling.", "Within 0.3 eV of their top, the valence bands have maxima at Γ (one valley, shared by 2 bands) and at Γ (one valley, 0.04 eV lower).", "If the real crystal has a gap, even HSE06 may leave it too narrow or closed, since the structure was relaxed without one, which can move the bonds that set it.", "The undoped crystal's own electrons and holes change the coefficient by 10 μV/K or more up to 10¹⁸ per cm³ at 300 K, up to 10¹⁹ at 600 K and up to 10²⁰ at 900 K, and the second set's often at heavier doping and lower temperature too. Those values hang on the gap, and on giving electrons and holes the same relaxation time.", "The undoped values hang on the gap, and the coefficient above all on the assumption that electrons and holes have the same relaxation time. At 600 and 900 K the two sets disagree even in its sign, so the bands alone don't settle it.", "The highest power factor is sought among the dopings of 10¹⁷ to 10²¹ per cm³ that give the coefficient the carriers' own sign, and leave the Fermi level within 0.5 eV of the gap. At 900 K it is still rising at one of those limits. At 300 and 600 K its coefficient is under 100 μV/K in size, so the carriers' own conduction of heat would leave a poor thermoelectric."]}, "run_times": {"this_property": ["r²SCAN+SOC single point with band energies, 6 runs (8 atoms, 500 k-points): from 7 s (bands at 4 k-points) to 17 s (bands at 141 k-points) on 16 vCPUs (AMD EPYC), summing to 71 s.", "Gaussian-process model of a hybrid's correction to the bands, 3 runs: 2 s each on 4 vCPUs (AMD EPYC), summing to 6 s.", "HSE06+SOC single point with band energies, 2 runs (8 atoms, 54 k-points, light settings): 73 s (bands at 20 k-points) and 90 s (bands at 28 k-points) on 16 vCPUs (AMD EPYC).", "BoltzTraP2, band interpolation and Boltzmann transport (8 atoms, 18 bands, 137 irreducible k-points): 15 s on 4 vCPUs (AMD EPYC).", "BoltzTraP2, band interpolation and search for valleys (8 atoms, 18 bands, 137 irreducible k-points): 12 s on 4 vCPUs (AMD EPYC).", "Together these used 65 vCPU-minutes."]}}